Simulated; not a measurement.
{"formula": "InAlN2", "space_group": "Pmc2_1", "property": "second-order optical susceptibility", "method": {"name": "r²SCAN perturbation theory to third order, for the electrons at low frequency with the ions held", "program": "The DFT code, with our own scripts for the figures over directions", "known_error": "In our tests on 17 crystals with gaps over 1.5 eV in r²SCAN, a main entry was typically 15% from the one measured with infrared light and at worst 3 times it, in NaNO₂, and small entries were far rougher."}, "notes": ["The response has local fields but no excitons, and keeps r²SCAN's own gap, which is about 1.8 eV on its k-mesh, though a mesh can miss the band edges.", "d is half of χ⁽²⁾, in Voigt's notation with x, y and z along a, b and c. Symmetry, and Kleinman's at low frequency, gives the entries that aren't listed, and all change sign in the inverted crystal.", "A powder's d is Kurtz and Perry's root mean square over orientations, which ignores phase matching. The largest d is a size, without its sign.", "A direction in square brackets is a lattice vector's.", "The remaining notes are on the crystal's structure and ground state.", "The gap in r²SCAN is typically 20 to 30% too narrow, by our tests."], "values": {"powder_d_pm_per_V": 3.17, "largest_d_with_pump_and_harmonic_polarised_alike_pm_per_V": 5.33, "light_polarised_for_that_d": "along [201]", "d_pm_per_V": {"d31": -4.2, "d32": 2.52, "d33": -2.19}, "refractive_indices_for_light_polarised": {"along a": 2.316, "along b": 2.35, "along c": 2.372}, "miller_ratio_pm_per_V": 0.035}, "structure": {"cell": {"a": 3.294, "b": 5.771, "c": 5.372}, "sites": [["In", "2a", 0, 0.176, 0], ["Al", "2b", 0.5, 0.3394, 0.4984], ["N", "2a", 0, 0.1893, 0.5937], ["N", "2b", 0.5, 0.3659, 0.1484]], "relaxed_in": "r²SCAN", "starting_structure": "an ordered model of a disordered alloy, made by putting other elements into a structure from the Materials Project or the Crystallography Open Database and relaxing it with the learned potential PET-OMat"}, "ground_state": {"method": "r²SCAN", "program": "dft", "energy_above_hull_meV_per_atom": 39, "magnetic_order": "none"}, "notes_on_the_results": {"notes": ["Miller's ratio is the powder's d over the cube of the mean linear susceptibility. The run bounds its own numerical error at 0.01 pm/V in an entry of d.", "The remaining notes are on the crystal's structure and ground state.", "Another structure of this formula, one from the Materials Project in space group Pna2_1, lies 26 meV per atom below the crystal."]}, "run_times": {"this_property": ["r²SCAN DFPT Raman tensors and χ⁽²⁾ with their ground state (8 atoms, 140 k-points, 728-point k-mesh for the density and further k-points of its own for the field's response): 1.7 min on 16 vCPUs (AMD EPYC)."]}}